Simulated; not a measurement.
{"fragment": "CH3CHOH", "formula": "C2H5O", "covered_by": "N(CH3)2*, 5 in the cell, or 4.5 a nm²", "face": "Mo(110)", "about": "Part of a network of reactions for the thermal atomic layer deposition of Mo on itself. The slab was cut from the crystal at rev-vdW-DF2's lattice (a = 3.149 Å), and is 6.7 Å thick, with its lowest 50% of atoms held. In rev-vdW-DF2's tests of this slab with Cl, CO and an adatom, a finer k-mesh than the energies' moved an energy of adsorption by up to 0.03 eV (1.5%), a wider cell (where the site was the same) by 0.02 eV (0.8%), and more held layers by 0.02 eV (0.9%), where the percentages are of those energies' mean size. ", "method": "Plane-wave PAW DFT in our DFT code. rev-vdW-DF2 made the structures and vibrations, from starts that learned potentials proposed, and r²SCAN+rVV10, optB88-vdW and RPBE are single points on those structures. optB88-vdW is close kin to rev-vdW-DF2, so their agreement shows little. RPBE has no dispersion, so it binds large fragments too weakly, to the slab and to each other. A star marks what is adsorbed. Energies are electronic, with no zero-point energy unless they say so. PET-MAD ran with D3 dispersion. The slab is Mo64, with its lowest 32 atoms held, in a cell of 1.12 nm² by 25 Å, with a dipole correction. Its k-mesh is 2×2 shifted for structures and 3×3 for energies, which are extrapolated from a Gaussian smearing of 0.2 eV. Each energy had a search for lower electronic states. rev-vdW-DF2's also tested for a magnet, and the other methods have spin only where it found one. In a bond or a structure the slab's atoms are marked (s) and the layer's (l), and z is from the slab's highest atom under the layer alone. Atoms count as bonded within 1.22 times the sum of their covalent radii plus 0.1 Å, and hollows of different stacking aren't told apart. Wavenumbers are with the slab held still, so by the reduced mass the stretch of a bond to one of its atoms is too low, by up to about half where that atom is much the lighter. The layer is held still too, so the stretch of a heavy atom's bond to one of its light atoms can be several times too low. The layer's copies are spectators, and whatever the equation names is added to them. Every structure has that same count, which stay whole on the slab but are arranged anew, and its energy is taken against the layer alone, as its own search arranged it, which needn't be the lowest way. What is added can squeeze the spectators into the rest of a small cell, which can cost more than on a wide face at this coverage. Only a metal atom that is added, bare or in a complex, may bond to spectators, and not if one of its ligands is their like. Any other bond to one counts as another species, and so as another step. Whether such a layer would form, or last at a process's temperature, isn't tested here.", "the_layer_alone_in_rev-vdW-DF2": {"copies_by_their_bonds": {"N to 2 Mo": 3, "H to 1 Mo; N to 2 Mo": 2}}, "known_errors": ["Against 9 binding energies of H, O and small molecules on Ru, Rh and Ir, derived from measurements, the mean absolute error was 0.33 eV (29% of the mean size) in rev-vdW-DF2, 0.49 (43%) in r²SCAN+rVV10, 0.33 (29%) in optB88-vdW and 0.29 (25%) in RPBE. In rev-vdW-DF2, all of them were too strong. RPBE's error is mostly that of NH₃ and two alkanes, which it binds too weakly or not at all. In rev-vdW-DF2, 7 differences between them of over 0.2 eV (0.61 on average) were 25% off, and 100% had the right sign. So rev-vdW-DF2 missed our pass mark (0.2 eV and 25%, with differences under 50% off and 85% right in sign). Trends between faces are barely tested. No measured case had a halogen, a precursor or a large ligand, or was on Mo or a compound.", "That check is of clean faces. Among spectators only two values were checked, water's binding among O on Ru and CO's barrier to burning among O on Rh (with 0.44 of a layer, against the measured 0.5), and the mean absolute error was 0.18 eV (20% of the mean size) in rev-vdW-DF2, 0.33 (37%) in r²SCAN+rVV10, 0.18 (21%) in optB88-vdW and 0.27 (30%) in RPBE. These are too few for a pass.", "A lower arrangement may exist. A fragment that is no step's reactant has seldom had such a start.", "Of 161 random states and tops on covered faces, a search twice as long from another seed found one lower by over 0.1 eV for 29 (18%), by 1.12 eV at most, and only a higher one for 25. It found one for 1 of the 2 that had none.", "In 14 random cases with no spin in the narrower cells, VASP's r²SCAN+rVV10 gave the saddles' heights over their two ends within 0.008 eV of this program's on average (1.0% of their mean size), and 0.04 eV at worst."], "search": "The learned potential PET-MAD relaxed 72 starts, and then 32 changes to the lowest. Some were set aside, as it bonded to a spectator (7 starts); a spectator broke up (6 starts). Another learned potential relaxed the lowest again. DFT relaxed 4 of the proposed structures.", "reaction": "2 CH4(g) + H2O(g) → CH3CHOH* + 2.5 H2(g)", "its_energy_eV": {"covered": {"rev-vdW-DF2": 1.84, "r²SCAN+rVV10": 1.88, "optB88-vdW": 1.73, "RPBE": 3.63, "range": "1.90 eV, 84% of their mean size (0.15 eV without RPBE)", "signs": "agree"}, "clean": {"rev-vdW-DF2": 0.98, "r²SCAN+rVV10": 1.03, "optB88-vdW": 0.97, "RPBE": 2.14}}, "rise_from_the_clean_face_eV": {"rev-vdW-DF2": 0.85, "r²SCAN+rVV10": 0.84, "optB88-vdW": 0.76, "RPBE": 1.49, "range": "0.73 eV, 74% of their mean size (0.09 eV without RPBE)", "signs": "agree"}, "in_rev-vdW-DF2": {"bonded": "C to 2 Mo; H to 1 Mo; O to 1 Mo", "bonded_on_the_clean_face": "C to 2 Mo; H to 1 Mo; O to 1 Mo", "bonds_to_the_slab_Å": {"C5–Mo(s)": [2.22, 2.67], "H6–Mo(s)": [2.12], "O7–Mo(s)": [2.26]}, "own_bonds_Å": {"C1–H2": 1.1, "C1–H3": 1.11, "C1–H4": 1.1, "C1–C5": 1.53, "C5–H6": 1.12, "C5–O7": 1.49, "O7–H8": 0.98}, "bader_charge_e": -0.54, "bader_charges_e": {"C1": 0.02, "H2": -0.01, "H3": -0.03, "H4": -0.0, "C5": 0.05, "H6": -0.04, "O7": -1.07, "H8": 0.53}, "work_function_eV": {"the_layer_alone": 3.07, "with_it": 2.94}, "wavenumbers_cm-1": "146 152 183 201 260 293 401 460 483 761 928 966 1034 1092 1216 1280 1333 1412 1430 2760 2858 2992 3035 3494", "to_the_nearest_spectators_Å": ["H8–H(l) 1.83", "H2–H(l) 1.98", "H6–N(l) 2.14"], "structure_Å": "C1 0.00 0.00 2.91; H2 1.10 0.06 2.89; H3 -0.35 0.48 3.85; H4 -0.29 -1.06 2.94; C5 -0.62 0.67 1.68; H6 -1.72 0.50 1.81; O7 -0.45 2.14 1.83; H8 -1.09 2.50 2.49; Mo(s) -2.52 0.21 -0.14; Mo(s) 0.25 0.16 -0.30; Mo(s) -0.71 2.79 -0.31; H(l) -2.50 3.62 2.24; H(l) 2.78 1.10 2.93; N(l) -3.84 0.31 1.65"}, "run_times": ["a search for a fragment's layers with the learned potential PET-MAD (136 atoms): 2,316 s on 16 vCPUs (AMD EPYC).", "anneals by molecular dynamics, and relaxations with a learned potential, and not DFT (109 atoms): 113 s on one shared H100.", "relaxations with a learned potential, and not DFT, 2 runs (109 to 117 atoms): 1 to 2 s each on one shared H100.", "rev-vdW-DF2 relaxation of a slab in our DFT code, 9 runs (109 to 117 atoms): 74 to 251 s each on 16 vCPUs (AMD EPYC, Intel Xeon).", "rev-vdW-DF2 single point on a slab in our DFT code, with a search for lower electronic states, 3 runs (109 to 117 atoms): 50 to 398 s each on 16 vCPUs (AMD EPYC, Intel Xeon).", "a search for a fragment's poses with the learned potential PET-MAD (72 atoms): 450 s on 16 vCPUs (AMD EPYC).", "a search for a fragment's poses among spectators with the learned potential PET-MAD (117 atoms): 705 s on 16 vCPUs (Intel Xeon).", "r²SCAN+rVV10 single point on a slab in our DFT code, with a search for lower electronic states, 2 runs (109 to 117 atoms): 133 to 291 s each on 16 vCPUs (AMD EPYC, Intel Xeon).", "optB88-vdW single point on a slab in our DFT code, with a search for lower electronic states, 2 runs (109 to 117 atoms): 53 to 150 s each on 16 vCPUs (AMD EPYC, Intel Xeon).", "RPBE single point on a slab in our DFT code, with a search for lower electronic states, 2 runs (109 to 117 atoms): 45 to 135 s each on 16 vCPUs (AMD EPYC, Intel Xeon).", "rev-vdW-DF2 force constants of an adsorbate by finite differences in our DFT code, 2 runs (117 atoms): 819 to 1,504 s each on 16 vCPUs (Intel Xeon)."]}